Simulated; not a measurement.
{"formula": "LaCuHf2N4", "space_group": "Cmcm", "property": "point defect", "of": {"defect": "C on N's site", "site": ["N", "4a", 0, 0, 0]}, "method": {"name": "DD-RSH-CAM supercell at one k-point, with the atoms held where r²SCAN left them after a search in PBEsol, and corrected for its size", "program": "VASP 6.6.1, with our DFT code for the band gap and the permittivities, and pydefect 0.10.1 for the correction", "known_error": "Four deep acceptors' levels were 0.4 to 1.2 eV deeper than measured."}, "notes": ["Charges from +1 to −1 were calculated, in a supercell of 80 atoms whose images lie 9.9 Å apart. There, at one mean-value k-point, away from Γ, VASP relaxed twelve defect structures with PBEsol, and then, with r²SCAN, the best at each charge that the defect held. A relaxation stops, often at its first step in the second functional, once it is predicted to gain under 4 meV more in the first or 8 meV in the second, and that gain is counted. One that runs out of steps may have up to 50 meV left. The size correction (after Kumagai and Oba) uses a static permittivity of 37 to 90 by axis, from our DFT code's perturbation theory with r²SCAN. That functional gives this crystal a direct gap of only 0.50 eV, so the permittivity is a rough one, from a coarse k-mesh that avoids the points of high symmetry. Of three sites it is on the one that is lowest at a charge of −1, by 0.10 and 0.18 eV in PBEsol. Its other charges were started only there, and on another site its levels may differ.", "Only the nearest neighbours are listed, so longer bonds may be left out."], "caution": "Some of these results are doubtful; see the notes after them.", "structure": {"cell": {"a": 3.302, "b": 10.955, "c": 11.208}, "sites": [["La", "4c", 0, 0.1028, 0.25], ["Cu", "4c", 0, 0.8375, 0.25], ["Hf", "8f", 0, 0.3657, 0.0556], ["N", "4a", 0, 0, 0], ["N", "4c", 0, 0.4417, 0.25], ["N", "8f", 0, 0.2634, 0.6051]], "relaxed_in": "r²SCAN", "starting_structure": "a calculated one from the Alexandria database"}, "values": {"host_band_gap_eV": 1.02, "stable_charges": [0, -1], "further_charges_may_be_stable": true, "transition_levels": [{"charges": "0/-1", "above_valence_band_eV": null, "below_conduction_band_eV": null}]}, "ground_state": {"method": "r²SCAN", "program": "our DFT code", "energy_above_hull_meV_per_atom": 38, "magnetic_order": "none"}, "notes_on_the_results": {"notes": ["Those differ slightly, which adds to the error of any difference between the runs, and can by itself fail a check.", "VASP then ran DD-RSH-CAM on two of the defect's structures and on the perfect cell, with the atoms held. Those are the states that were stable in r²SCAN or might become so, and the hybrid hasn't tested any other charge. The valence-band top is the perfect cell's highest level, moved by r²SCAN's step from its k-point to the true top, and the gap of 1.0 eV is DD-RSH-CAM's by our DFT code. These values leave out spin–orbit coupling, which hardly changes the ground state's gap. DD-RSH-CAM's share of exact exchange falls from 100% at short range to 9% at long range, which is the inverse of the crystal's electronic permittivity, and is half way between at 0.3 Å. Where a band edge is made of d levels whose shell isn't full, DD-RSH-CAM's gap can be far too wide: by 1 to 3 eV in the monoxides from MnO to NiO (Liu et al., 2020, J. Phys.: Condens. Matter 32, 015502). In our tests it is 0.7 eV too wide in TiO₂, whose shell is empty, and in LiCoO₂, whose cobalt has no moment, it is 6.5 eV where HSE06 gives 4.2. In our tests DD-RSH-CAM gives Cu₂O its measured gap, but makes those of CuCl, CuBr and CuI 0.5 to 0.8 eV too wide.", "As the Fermi level rises through the gap, the defect's charge goes from 0 to −1. (0/−1) isn't settled: at a charge of 0, not every starting structure settled in the search for a distortion that traps its hole. It isn't known whether the defect can turn positive.", "Counting from the valence-band top, the study from r²SCAN's energies, in HSE06's gap of 1.0 eV, has (0/−1) not settled.", "At a charge of −1, it has 4 Hf at 2.29 Å and 2 La at 2.95 Å, where N had 4 Hf at 2.30 Å and 2 La at 3.02 Å.", "In DD-RSH-CAM some of the charge is in a band at a charge of 0, so that state is left out.", "These further numbers aren't settled. A state at a charge of 0 isn't counted, since some of the charge is in a band. If it is counted, then by DD-RSH-CAM's own states, at 0 and −1, (0/−1) lies 0.03 eV inside the valence band. The energy of so spread a hole depends on the cell. At its one k-point, the perfect crystal's highest filled level lies 0.27 eV below the valence-band top, and the hole gains up to 0.17 eV by exchange with itself.", "The remaining notes are on the crystal's structure and ground state.", "In r²SCAN, a gap as narrow as this crystal's is often half the real one, or less."]}, "run_times": {"this_property": ["Our DFT code, r²SCAN DFPT permittivity and Born charges with their ground state (16 atoms, 192 k-points, further k-points of its own for the field's response): 90 s on 16 vCPUs (AMD EPYC).", "Our DFT code, RPA@r²SCAN dielectric matrix at one q-point with its ground state (16 atoms, 5 k-points, 846 empty bands, 150 eV screening cutoff): 39 s on 16 vCPUs (Intel Xeon).", "Our DFT code, DD-RSH-CAM single point (16 atoms, 96 k-points): 5.4 min on 16 vCPUs (Intel Xeon).", "Our DFT code, DD-RSH-CAM's screened stand-in single point with band energies (16 atoms, 96 k-points, bands at 2 k-points): 3.8 min on 16 vCPUs (Intel Xeon).", "Our DFT code, r²SCAN single point (16 atoms, 48 k-points): 12 s on 4 vCPUs (AMD EPYC).", "Our DFT code, HSE06 single point with band energies (16 atoms, 96 k-points, bands at 2 k-points): 3.9 min on 16 vCPUs (AMD EPYC).", "Our DFT code, r²SCAN single point with band energies (16 atoms, 96 k-points, bands at 4 k-points): 17 s on 4 vCPUs (AMD EPYC).", "Our DFT code, r²SCAN DFPT permittivity and Born charges with their ground state (16 atoms, 40 k-points): 3.6 min on 16 vCPUs (AMD EPYC).", "Our DFT code, r²SCAN DFPT Γ-point phonons with their ground state (16 atoms, 40 k-points): 23 min on 16 vCPUs (AMD EPYC).", "pydefect, finite-size charge corrections, 13 runs: 2 to 4 s each on 4 vCPUs, summing to 32 s.", "Its runs, timed or not, include those on the perfect crystal, and the semilocal search for the defect's structures."]}}